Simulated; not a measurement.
{"series": "Crystals in P4/nmm with 2 La, 2+2 Sb and 2 X in the primitive cell: Hall coefficients", "what_changes": "the element X, and at times its site or the structure's type", "about": "These values are gathered from the members' own records, and the series may have further members that aren't given here. A pair of members is compared in the methods that have both. The methods disagree on it if two put it in opposite orders, each by more than any stated margin, and it's otherwise too close to tell if one is within that margin. Signs are counted likewise. A percentage is null where the mean size is within the margin. Agreement between methods doesn't show that they're right.", "quantities": [{"quantity": "the mean weak-field Hall coefficient at 295 K, for equal mean free paths, in 1e-10 m³/C", "methods_and_checks": ["Plane-wave PAW DFT, on perfect crystals at zero pressure, some of which may really be disordered, or stable only at another pressure or temperature. The main method is r²SCAN. Every method takes the main one's 0 K lattice. The transport is semiclassical, and the scattering isn't calculated: all states are assumed to have equal paths. The mean is a third of the Hall tensor's trace, and is negative for electrons. Our Hall coefficients missed their lab check, which was fixed beforehand for equal paths. In 15 nonmagnetic compounds at room temperature, two of them silicides and none an aluminide, the main method's differed from the measured ones by a median 59%, with one sign wrong, and 5 of 14 elements' signs were wrong too. For equal times the compounds' differed by 57%, with no sign wrong. With the phonons' own scattering they differed by 39%, with no sign wrong, in the 14 that gave a value. Most of the measurements are of films or were read off figures, and three doubtful ones were left out. Other studies of three of our worst misses, which we looked for only afterwards, differ from those used by up to tenfold and lie nearer to ours, so these figures may overstate our errors up to twofold."], "members": [{"member": "LaCuSb2 (P4/nmm)", "note": "Dispersion may matter to its structure, and was left out, so any weakly bound layers or chains may lie too far apart. The mean Hall coefficient's sign depends on the scattering: r²SCAN's for equal paths is the opposite of that for equal times, and so may be wrong. In r²SCAN its ρλ differs 8.1-fold between directions, so a polycrystal's Hall coefficient can lie far from this mean.", "r²SCAN": 9.12, "PBEsol": 9.33, "LAK": 9.97, "HSE06": 9.04, "r²SCAN with spin–orbit coupling": 7.82}, {"member": "LaPdSb2 (P4/nmm)", "note": "Dispersion may matter to its structure, and was left out, so any weakly bound layers or chains may lie too far apart. In HSE06 the program warned of a possible lower state, with a gap or unpaired spins, though true metals can get that warning too. None was searched for. The mean Hall coefficient's sign depends on the scattering: r²SCAN's for equal paths is the opposite of that for equal times, and so may be wrong. In r²SCAN its ρλ differs 4.7-fold between directions, so a polycrystal's Hall coefficient can lie far from this mean. In LAK and r²SCAN with spin–orbit coupling the Hall tensor's terms change sharply with energy, which our row of energies may not resolve, so at 295 K it may be 10% off or more.", "r²SCAN": 3.86, "PBEsol": 3.03, "LAK": 4.66, "HSE06": 4.13, "r²SCAN with spin–orbit coupling": 2.02}, {"member": "LaAuSb2 (P4/nmm)", "note": "Dispersion may matter to its structure, and was left out, so any weakly bound layers or chains may lie too far apart. The mean Hall coefficient's sign depends on the scattering: r²SCAN's for equal paths is the opposite of that for equal times, and so may be wrong. In r²SCAN its bands' parts of the mean Hall coefficient for equal paths nearly cancel, so unequal scattering could change even its sign. In r²SCAN its ρλ differs 11-fold between directions, so a polycrystal's Hall coefficient can lie far from this mean. In r²SCAN, PBEsol, LAK, HSE06 and r²SCAN with spin–orbit coupling the Hall tensor's terms change sharply with energy, which our row of energies may not resolve, so at 295 K it may be 10% off or more.", "r²SCAN": 2.24, "PBEsol": 4.25, "LAK": 3.15, "HSE06": 2.58, "r²SCAN with spin–orbit coupling": -2.25}], "agreement": {"margin": 0.05, "all methods": {"on_each_member's_sign": {"agree": 2, "disagree": 1}, "on_each_pair's_order": {"agree": 2, "disagree": 1}}, "PBEsol against r²SCAN": {"on_each_member's_sign": {"agree": 3, "disagree": 0}, "on_each_pair's_order": {"agree": 2, "disagree": 1}, "mean_difference": 0.463, "mean_absolute_difference_as_percent_of_the_mean_size": 20.0, "mean_absolute_difference_in_changes_between_members_as_percent_of_their_mean_size": 41.3}, "LAK against r²SCAN": {"on_each_member's_sign": {"agree": 3, "disagree": 0}, "on_each_pair's_order": {"agree": 3, "disagree": 0}, "mean_difference": 0.853, "mean_absolute_difference_as_percent_of_the_mean_size": 16.8, "mean_absolute_difference_in_changes_between_members_as_percent_of_their_mean_size": 1.6}, "HSE06 against r²SCAN": {"on_each_member's_sign": {"agree": 3, "disagree": 0}, "on_each_pair's_order": {"agree": 3, "disagree": 0}, "mean_difference": 0.177, "mean_absolute_difference_as_percent_of_the_mean_size": 4.5, "mean_absolute_difference_in_changes_between_members_as_percent_of_their_mean_size": 6.1}, "r²SCAN with spin–orbit coupling against r²SCAN": {"on_each_member's_sign": {"agree": 2, "disagree": 1}, "on_each_pair's_order": {"agree": 3, "disagree": 0}, "mean_difference": -2.54, "mean_absolute_difference_as_percent_of_the_mean_size": 50.1, "mean_absolute_difference_in_changes_between_members_as_percent_of_their_mean_size": 46.4}}}, {"quantity": "the mean weak-field Hall coefficient at 295 K, for equal relaxation times, in 1e-10 m³/C", "methods_and_checks": ["Plane-wave PAW DFT, on perfect crystals at zero pressure, some of which may really be disordered, or stable only at another pressure or temperature. The main method is r²SCAN. Every method takes the main one's 0 K lattice. The transport is semiclassical, and the scattering isn't calculated: all states are assumed to have equal times. The mean is a third of the Hall tensor's trace, and is negative for electrons. Our Hall coefficients missed their lab check, which was fixed beforehand for equal paths. In 15 nonmagnetic compounds at room temperature, two of them silicides and none an aluminide, the main method's differed from the measured ones by a median 59%, with one sign wrong, and 5 of 14 elements' signs were wrong too. For equal times the compounds' differed by 57%, with no sign wrong. With the phonons' own scattering they differed by 39%, with no sign wrong, in the 14 that gave a value. Most of the measurements are of films or were read off figures, and three doubtful ones were left out. Other studies of three of our worst misses, which we looked for only afterwards, differ from those used by up to tenfold and lie nearer to ours, so these figures may overstate our errors up to twofold."], "members": [{"member": "LaCuSb2 (P4/nmm)", "note": "Dispersion may matter to its structure, and was left out, so any weakly bound layers or chains may lie too far apart. The mean Hall coefficient's sign depends on the scattering: r²SCAN's for equal paths is the opposite of that for equal times, and so may be wrong. In r²SCAN its ρλ differs 8.1-fold between directions, so a polycrystal's Hall coefficient can lie far from this mean.", "r²SCAN": -2.4, "PBEsol": -2.15, "LAK": -1.86, "HSE06": -2.91, "r²SCAN with spin–orbit coupling": -4.95}, {"member": "LaPdSb2 (P4/nmm)", "note": "Dispersion may matter to its structure, and was left out, so any weakly bound layers or chains may lie too far apart. In HSE06 the program warned of a possible lower state, with a gap or unpaired spins, though true metals can get that warning too. None was searched for. The mean Hall coefficient's sign depends on the scattering: r²SCAN's for equal paths is the opposite of that for equal times, and so may be wrong. In r²SCAN its ρλ differs 4.7-fold between directions, so a polycrystal's Hall coefficient can lie far from this mean. In LAK and r²SCAN with spin–orbit coupling the Hall tensor's terms change sharply with energy, which our row of energies may not resolve, so at 295 K it may be 10% off or more.", "r²SCAN": -1.74, "PBEsol": -2.84, "LAK": -0.044, "HSE06": -0.215, "r²SCAN with spin–orbit coupling": -3.29}, {"member": "LaAuSb2 (P4/nmm)", "note": "Dispersion may matter to its structure, and was left out, so any weakly bound layers or chains may lie too far apart. The mean Hall coefficient's sign depends on the scattering: r²SCAN's for equal paths is the opposite of that for equal times, and so may be wrong. In r²SCAN its bands' parts of the mean Hall coefficient for equal paths nearly cancel, so unequal scattering could change even its sign. In r²SCAN its ρλ differs 11-fold between directions, so a polycrystal's Hall coefficient can lie far from this mean. In r²SCAN, PBEsol, LAK, HSE06 and r²SCAN with spin–orbit coupling the Hall tensor's terms change sharply with energy, which our row of energies may not resolve, so at 295 K it may be 10% off or more.", "r²SCAN": -8.0, "PBEsol": -7.3, "LAK": -7.66, "HSE06": -7.99, "r²SCAN with spin–orbit coupling": -11.3}], "agreement": {"margin": 0.05, "all methods": {"on_each_member's_sign": {"agree": 2, "disagree": 0, "too_close_to_tell": 1}, "on_each_pair's_order": {"agree": 2, "disagree": 1}}, "PBEsol against r²SCAN": {"on_each_member's_sign": {"agree": 3, "disagree": 0}, "on_each_pair's_order": {"agree": 2, "disagree": 1}, "mean_difference": -0.05, "mean_absolute_difference_as_percent_of_the_mean_size": 16.9, "mean_absolute_difference_in_changes_between_members_as_percent_of_their_mean_size": 28.8}, "LAK against r²SCAN": {"on_each_member's_sign": {"agree": 2, "disagree": 0, "too_close_to_tell": 1}, "on_each_pair's_order": {"agree": 3, "disagree": 0}, "mean_difference": 0.859, "mean_absolute_difference_as_percent_of_the_mean_size": 21.2, "mean_absolute_difference_in_changes_between_members_as_percent_of_their_mean_size": 21.7}, "HSE06 against r²SCAN": {"on_each_member's_sign": {"agree": 3, "disagree": 0}, "on_each_pair's_order": {"agree": 3, "disagree": 0}, "mean_difference": 0.342, "mean_absolute_difference_as_percent_of_the_mean_size": 16.8, "mean_absolute_difference_in_changes_between_members_as_percent_of_their_mean_size": 32.5}, "r²SCAN with spin–orbit coupling against r²SCAN": {"on_each_member's_sign": {"agree": 3, "disagree": 0}, "on_each_pair's_order": {"agree": 3, "disagree": 0}, "mean_difference": -2.47, "mean_absolute_difference_as_percent_of_the_mean_size": 61.0, "mean_absolute_difference_in_changes_between_members_as_percent_of_their_mean_size": 28.0}}}, {"quantity": "the transverse magnetoresistance at 295 K, in 10 T and for a path of 10 nm, in %", "methods_and_checks": ["Plane-wave PAW DFT, on perfect crystals at zero pressure, some of which may really be disordered, or stable only at another pressure or temperature. The main method is r²SCAN. Every method takes the main one's 0 K lattice. The transport is semiclassical, and the scattering isn't calculated: all states are assumed to have equal paths. It's a mean over three axes at right angles, and has no lab check."], "members": [{"member": "LaCuSb2 (P4/nmm)", "note": "Dispersion may matter to its structure, and was left out, so any weakly bound layers or chains may lie too far apart.", "r²SCAN": 1.9, "PBEsol": 2.4, "LAK": 1.9, "HSE06": 1.6, "r²SCAN with spin–orbit coupling": 1.9}, {"member": "LaPdSb2 (P4/nmm)", "note": "Dispersion may matter to its structure, and was left out, so any weakly bound layers or chains may lie too far apart. In HSE06 the program warned of a possible lower state, with a gap or unpaired spins, though true metals can get that warning too. None was searched for.", "r²SCAN": 3.5, "PBEsol": 3.5, "LAK": 3.3, "HSE06": 3.4, "r²SCAN with spin–orbit coupling": 3.1}, {"member": "LaAuSb2 (P4/nmm)", "note": "Dispersion may matter to its structure, and was left out, so any weakly bound layers or chains may lie too far apart.", "r²SCAN": 1.8, "PBEsol": 2.4, "LAK": 2.0, "HSE06": 2.0, "r²SCAN with spin–orbit coupling": 2.0}], "agreement": {"margin": 0.01, "all methods": {"on_each_member's_sign": {"agree": 3, "disagree": 0}, "on_each_pair's_order": {"agree": 2, "disagree": 1}}, "PBEsol against r²SCAN": {"on_each_member's_sign": {"agree": 3, "disagree": 0}, "on_each_pair's_order": {"agree": 2, "disagree": 0, "too_close_to_tell": 1}, "mean_difference": 0.367, "mean_absolute_difference_as_percent_of_the_mean_size": 15.3, "mean_absolute_difference_in_changes_between_members_as_percent_of_their_mean_size": 35.3}, "LAK against r²SCAN": {"on_each_member's_sign": {"agree": 3, "disagree": 0}, "on_each_pair's_order": {"agree": 2, "disagree": 1}, "mean_difference": 0.0, "mean_absolute_difference_as_percent_of_the_mean_size": 5.6, "mean_absolute_difference_in_changes_between_members_as_percent_of_their_mean_size": 23.5}, "HSE06 against r²SCAN": {"on_each_member's_sign": {"agree": 3, "disagree": 0}, "on_each_pair's_order": {"agree": 2, "disagree": 1}, "mean_difference": -0.0667, "mean_absolute_difference_as_percent_of_the_mean_size": 8.3, "mean_absolute_difference_in_changes_between_members_as_percent_of_their_mean_size": 29.4}, "r²SCAN with spin–orbit coupling against r²SCAN": {"on_each_member's_sign": {"agree": 3, "disagree": 0}, "on_each_pair's_order": {"agree": 2, "disagree": 1}, "mean_difference": -0.0667, "mean_absolute_difference_as_percent_of_the_mean_size": 8.3, "mean_absolute_difference_in_changes_between_members_as_percent_of_their_mean_size": 35.3}}}]}